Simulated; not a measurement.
{"property": "hyperfine couplings of a paramagnetic defect, as ESR and ENDOR would see them", "host": "β-Si₃N₄", "formula": "Si3N4", "defect": "Si on a site of N next to an interstitial H", "symbol": "Si_N–H_i", "charge": 1, "spin_S": "1/2", "lies_on": "site 2 of N's 2 kinds (3 Si at a mean 1.74 Å in the crystal)", "method": "Every coupling is calculated by DFT, and not measured, in the plane-wave PAW program VASP 6.6.1 (a patched build), with the tensors as in Szász, Hornos, Marsman and Gali (Phys. Rev. B 88, 075202). Each is under its method's name: the screened hybrid HSE06; DD-PBE0, an unscreened hybrid with a share of 1/ε∞ = 0.248 of exact exchange (with ε∞ from r²SCAN in our DFT code); the meta-GGA r²SCAN; or the GGA PBEsol. With less exact exchange a trapped carrier tends to spread further. The cell has 168 sites, on r²SCAN's lattice from our DFT code, with the Γ point alone, a cutoff of 400 eV and the PAW files H, N and Si_GW. The starting structure and the spin came from an earlier search over sites, shapes and spins, in r²SCAN and HSE06 in our DFT code. HSE06 relaxed it at that spin, aiming at forces under 0.05 eV/Å. Each method was then made self-consistent at that one structure and spin, from HSE06's orbitals. The contact term includes VASP's perturbative term for the core's polarisation at N, which VASP finds with a GGA's potential in every method. It leaves out the frozen core's polarisation at Si. The calculation is scalar-relativistic, with no spin–orbit coupling, and so has no g shift and no orbital term. It has no vibrations either. Nuclear spins, moments and abundances are from EasySpin's table, after Stone (IAEA INDC(NDS)-0658 and 0650).", "lab_check": "For nuclei other than transition-metal guests' own, the method passed its check against 73 measured couplings of 45 centres: HSE06's median error in a coupling's size was 7%, with 65 within 30%. DD-PBE0's was 7%, r²SCAN's 10% and PBEsol's 19%. HSE06's median error in 16 measured quadrupole couplings' sizes was 8%, and 58 of 71 centres had the point group of their source's model. Signs weren't checked, and many of the measured values were read from abstracts or from others' tables. Another 8 measured centres have no finished calculation.", "known_error": "In tests in HSE06 on a few centres, the largest coupling of the atom with the most spin changed by up to 7% in a cell twice as large (5 centres, in SiC, AlN, Si₃N₄ and HfO₂), by up to 3% with a higher cutoff and finer grids (9 centres), and by under 1% when relaxed further (10). In the first two of those tests, weaker couplings changed by up to 11% and 6%. All of those were at the Γ point. For five more centres in smaller cells of InGaZnO₄, In₂O₃ and ZnO, three of them at a mean-value point, the higher cutoff and finer grids changed none by over 4%. In narrower gaps the spin reaches further, and the errors are larger: for Se⁺ in Si, in PBEsol, 512 sites on a mesh changed the nearest Si's coupling by about 20%, and a weaker one by over a factor of two. Each PAW file was tested on a few small radicals or free ions, against all-electron X2C in PySCF in the same functional, with the coupling's operator by our own code. Each isotope below has VASP's error in a for the worst test with s-like spin, and for the worst with pure p or d spin, whose a comes from polarisation alone, where there was such a test. Those errors are percentages of the all-electron HSE06 value, and a positive one lies on the side away from zero. With p or d spin, much of r²SCAN's and PBEsol's difference from HSE06 in a is this error in the core's treatment, so b and the atoms' spins compare the functionals more fairly. The field gradients weren't tested in that way. Quadrupole couplings of B, Zn, Ga, Ge and In may be somewhat off. Searching 61 defects again, with three times the random moves, found a lower state at 7 of their 183 stable charges (4%).", "definitions": "Couplings are for H = S·A·I, with the state's whole spin S, and include the sign of the isotope's magnetic moment. The isotropic part a is the contact term. The axial part b is half of the dipolar principal value of largest size, so an axial tensor has a + 2b along its axis and a − b across it. At g = 2, 28.0 MHz splits a line by 1 mT. Vzz is the electric field gradient's principal value of largest size, and η is |Vxx − Vyy|/|Vzz|. In the methods other than HSE06, b and Vzz are from the principal values whose axes lie nearest to HSE06's. An atom's spin is the net spin, in electrons, of all the space that is nearer to it than to any other atom, so a vacancy's is shared among its neighbours. The parts by angular momentum are those within its PAW sphere, which misses much of a diffuse orbital and can take in some of a neighbour's. Places are in Å from the defect's middle. They and the axes are in the Cartesian frame of the primitive cell below. A small v is a vacancy.", "notes": ["In the search this charge was never the lowest, at any Fermi level in the gap, so it would be seen only out of equilibrium, as after light or irradiation."], "structure_in_HSE06": {"in_words": "One Si lies 0.71 Å from a 3-fold site of N, with 1 H at 1.47 Å, 3 Si at 2.19 to 2.36 Å and 2 N at 2.57 Å. One H lies between the sites, with 1 Si at 1.47 Å. Those two atoms are 1.47 Å apart. Of the host's other atoms, these have drawn together: Si–N from 3.11 to 1.97 Å.", "atoms_as_element_x_y_z_spin": ["Si -0.73 -0.04 0.00 0.38", "H 0.73 0.04 0.00 0.00", "Si -1.40 1.26 1.64 0.03", "Si -1.40 1.26 -1.64 0.03", "Si -1.23 -2.34 0.00 0.13"]}, "spin_on_all_atoms_by_element": {"HSE06": {"H": 0.0, "N": 0.39, "Si": 0.61}, "DD-PBE0": {"H": 0.0, "N": 0.39, "Si": 0.61}, "r²SCAN": {"H": 0.0, "N": 0.4, "Si": 0.6}, "PBEsol": {"H": 0.0, "N": 0.41, "Si": 0.58}}, "isotopes": {"²⁹Si": {"I": "1/2", "γ/2π_MHz/T": -8.465, "natural_abundance_percent": 4.6832, "tests_on_radicals": {"with s-like spin": {"all_electron_a_in_HSE06_MHz": -416, "VASP's_error_percent": {"HSE06": 1, "r²SCAN": -5, "PBEsol": 2}}, "with pure p spin": {"all_electron_a_in_HSE06_MHz": -145, "VASP's_error_percent": {"HSE06": 3, "r²SCAN": -15, "PBEsol": 8}}, "VASP's_error_in_b_in_HSE06_percent": -1}}, "¹H": {"I": "1/2", "γ/2π_MHz/T": 42.577, "natural_abundance_percent": 99.9885, "tests_on_radicals": {"with s-like spin": {"all_electron_a_in_HSE06_MHz": 1440, "VASP's_error_percent": {"HSE06": 0, "r²SCAN": 1, "PBEsol": 0}}}}, "¹⁴N": {"I": "1", "γ/2π_MHz/T": 3.078, "Q_barn": 0.02044, "natural_abundance_percent": 99.632, "tests_on_radicals": {"with s-like spin": {"all_electron_a_in_HSE06_MHz": 127, "VASP's_error_percent": {"HSE06": 2, "r²SCAN": 13, "PBEsol": 5}}, "with pure p spin": {"all_electron_a_in_HSE06_MHz": 26.2, "VASP's_error_percent": {"HSE06": 6, "r²SCAN": 67, "PBEsol": 22}}, "VASP's_error_in_b_in_HSE06_percent": 3}}}, "about_the_shells": "No symmetry was imposed on the runs. The approximate point group has those of the crystal's operations that keep the nearby atoms within 0.07 Å (0.2 Å in a flexible network, if its bonds match), and the main spins and their couplings within 15%, in HSE06 or on a mesh if one was run. Spins and tensors are averaged over it, since the supercell and its k-point often have less symmetry than the defect. Where they split like nuclei by more than that, the group found is too low. A shell is the nuclei of one element that lie about as far from the defect's middle and whose principal values match within about 5% of the largest, by symmetry or by chance. Its values are their mean, and its place, neighbours and axis are those of one of them. Only the defect's own atoms, those with the most spin and the most strongly coupled are given, and none that lies nearly as close to the defect's image in the next cell. The values are for one frozen structure, whose spin can be gathered on fewer atoms than ESR finds. A real centre that hops or tunnels between like distortions shows their average, and one on another of the host's sites may differ.", "approximate_point_group": "Cs", "shells": [{"nucleus": "²⁹Si", "count": 1, "role": "the defect's own and the one with the most spin in HSE06", "place_Å": "-0.73 -0.04 0.00", "neighbours": "1 H at 1.47 Å and 3 Si at 2.19 to 2.36 Å", "spin_on_each_atom": {"HSE06": 0.379, "DD-PBE0": 0.38, "r²SCAN": 0.374, "PBEsol": 0.347}, "spin_in_its_sphere_in_HSE06": {"s": 0.033, "p": 0.176, "d": 0.007}, "isotropic_a_MHz": {"HSE06": -273, "DD-PBE0": -274, "r²SCAN": -286, "PBEsol": -244}, "axial_b_MHz": {"HSE06": -58.0, "DD-PBE0": -58.1, "r²SCAN": -56.7, "PBEsol": -53.0}, "principal_values_in_HSE06_MHz": [-389, -216, -215], "axis_of_b_in_HSE06": "0.26 0.97 0.00"}, {"nucleus": "¹H", "count": 1, "role": "the defect's own", "place_Å": "0.73 0.04 0.00", "from_the_nearest_atom_with_the_most_spin_Å": 1.47, "neighbours": "1 Si at 1.47 Å", "spin_on_each_atom": {"HSE06": 0.002, "DD-PBE0": 0.002, "r²SCAN": 0.001, "PBEsol": 0.003}, "spin_in_its_sphere_in_HSE06": {"s": -0.004}, "isotropic_a_MHz": {"HSE06": -14.7, "DD-PBE0": -14.8, "r²SCAN": -14.9, "PBEsol": -12.3}, "axial_b_MHz": {"HSE06": 3.78, "DD-PBE0": 3.78, "r²SCAN": 3.76, "PBEsol": 3.49}, "principal_values_in_HSE06_MHz": [-20.8, -16.3, -7.19], "axis_of_b_in_HSE06": "0.92 0.38 0.00"}, {"nucleus": "¹⁴N", "count": 2, "place_Å": "-0.36 -2.09 -1.50", "from_the_nearest_atom_with_the_most_spin_Å": 2.57, "neighbours": "3 Si at 1.75 to 1.77 Å", "spin_on_each_atom": {"HSE06": 0.122, "DD-PBE0": 0.123, "r²SCAN": 0.125, "PBEsol": 0.121}, "spin_in_its_sphere_in_HSE06": {"s": 0.01, "p": 0.081}, "isotropic_a_MHz": {"HSE06": 26.8, "DD-PBE0": 26.8, "r²SCAN": 29.9, "PBEsol": 22.8}, "core's_part_of_a_in_HSE06_MHz": -6.01, "axial_b_MHz": {"HSE06": 6.41, "DD-PBE0": 6.42, "r²SCAN": 6.64, "PBEsol": 6.03}, "principal_values_in_HSE06_MHz": [39.6, 20.5, 20.3], "axis_of_b_in_HSE06": "-0.17 0.80 0.58", "quadrupole_coupling_eQVzz/h_MHz": {"HSE06": -1.86, "DD-PBE0": -1.87, "r²SCAN": -1.82, "PBEsol": -1.68}, "η_in_HSE06": 0.53}, {"nucleus": "²⁹Si", "count": 2, "place_Å": "-1.40 1.26 1.64", "from_the_nearest_atom_with_the_most_spin_Å": 2.19, "neighbours": "3 N at 1.72 to 1.75 Å and 1 Si at 2.19 Å", "spin_on_each_atom": {"HSE06": 0.032, "DD-PBE0": 0.032, "r²SCAN": 0.03, "PBEsol": 0.033}, "spin_in_its_sphere_in_HSE06": {"s": 0.003, "p": 0.009, "d": 0.004}, "isotropic_a_MHz": {"HSE06": -24.2, "DD-PBE0": -24.1, "r²SCAN": -23.0, "PBEsol": -22.5}, "axial_b_MHz": {"HSE06": -4.39, "DD-PBE0": -4.39, "r²SCAN": -4.24, "PBEsol": -4.09}, "principal_values_in_HSE06_MHz": [-32.9, -20.1, -19.5], "axis_of_b_in_HSE06": "-0.14 0.34 0.93"}, {"nucleus": "²⁹Si", "count": 1, "place_Å": "-3.16 -3.97 -0.01", "from_the_nearest_atom_with_the_most_spin_Å": 4.62, "neighbours": "4 N at 1.70 to 1.83 Å", "spin_on_each_atom": {"HSE06": 0.008, "DD-PBE0": 0.008, "r²SCAN": 0.008, "PBEsol": 0.008}, "spin_in_its_sphere_in_HSE06": {"s": 0.002, "p": 0.004, "d": 0.001}, "isotropic_a_MHz": {"HSE06": -20.7, "DD-PBE0": -20.8, "r²SCAN": -22.9, "PBEsol": -22.9}, "axial_b_MHz": {"HSE06": -1.67, "DD-PBE0": -1.68, "r²SCAN": -1.74, "PBEsol": -1.63}, "principal_values_in_HSE06_MHz": [-24.1, -19.2, -18.9], "axis_of_b_in_HSE06": "-0.10 0.99 0.00"}, {"nucleus": "²⁹Si", "count": 1, "place_Å": "-1.23 -2.34 0.00", "from_the_nearest_atom_with_the_most_spin_Å": 2.36, "neighbours": "4 N at 1.68 to 1.97 Å and 1 Si at 2.36 Å", "spin_on_each_atom": {"HSE06": 0.128, "DD-PBE0": 0.128, "r²SCAN": 0.124, "PBEsol": 0.118}, "spin_in_its_sphere_in_HSE06": {"p": 0.03, "d": 0.029}, "isotropic_a_MHz": {"HSE06": 8.47, "DD-PBE0": 8.62, "r²SCAN": 1.51, "PBEsol": -5.66}, "axial_b_MHz": {"HSE06": -13.9, "DD-PBE0": -13.9, "r²SCAN": -13.5, "PBEsol": -12.8}, "principal_values_in_HSE06_MHz": [22.4, 22.3, -19.3], "axis_of_b_in_HSE06": "-0.03 1.00 0.00"}, {"nucleus": "¹⁴N", "count": 1, "place_Å": "-2.91 -2.28 -0.01", "from_the_nearest_atom_with_the_most_spin_Å": 3.12, "neighbours": "3 Si at 1.68 to 1.73 Å", "spin_on_each_atom": {"HSE06": 0.046, "DD-PBE0": 0.047, "r²SCAN": 0.047, "PBEsol": 0.046}, "spin_in_its_sphere_in_HSE06": {"s": 0.005, "p": 0.025}, "isotropic_a_MHz": {"HSE06": 14.8, "DD-PBE0": 14.9, "r²SCAN": 16.4, "PBEsol": 13.1}, "core's_part_of_a_in_HSE06_MHz": -1.69, "axial_b_MHz": {"HSE06": 2.14, "DD-PBE0": 2.14, "r²SCAN": 2.23, "PBEsol": 2.06}, "principal_values_in_HSE06_MHz": [19.1, 12.8, 12.6], "axis_of_b_in_HSE06": "0.76 0.65 0.00", "quadrupole_coupling_eQVzz/h_MHz": {"HSE06": -2.0, "DD-PBE0": -2.01, "r²SCAN": -1.99, "PBEsol": -1.85}, "η_in_HSE06": 0.32}, {"nucleus": "¹⁴N", "count": 2, "place_Å": "-0.03 2.34 1.50", "from_the_nearest_atom_with_the_most_spin_Å": 2.9, "neighbours": "3 Si at 1.72 to 1.75 Å", "spin_on_each_atom": {"HSE06": 0.025, "DD-PBE0": 0.025, "r²SCAN": 0.027, "PBEsol": 0.029}, "spin_in_its_sphere_in_HSE06": {"s": 0.003, "p": 0.016}, "isotropic_a_MHz": {"HSE06": 7.02, "DD-PBE0": 7.03, "r²SCAN": 7.88, "PBEsol": 6.58}, "core's_part_of_a_in_HSE06_MHz": -1.14, "axial_b_MHz": {"HSE06": 1.35, "DD-PBE0": 1.34, "r²SCAN": 1.45, "PBEsol": 1.46}, "principal_values_in_HSE06_MHz": [9.71, 5.72, 5.62], "axis_of_b_in_HSE06": "0.22 0.87 0.44", "quadrupole_coupling_eQVzz/h_MHz": {"HSE06": -2.47, "DD-PBE0": -2.48, "r²SCAN": -2.42, "PBEsol": -2.29}, "η_in_HSE06": 0.32}], "agreement_between_methods": {"about": "Each is against HSE06. The overlap is 1 − Σ|s − s′|/Σ(|s| + |s′|) over all atoms, and is 1 where their spins are the same. The counts and the mean are over the shells above that have a principal value of 5 MHz or more in HSE06, and the mean is of the changes' sizes, in the principal value whose axis lies nearest to that of HSE06's largest. DD-PBE0 has nearly HSE06's share of exact exchange in this host, so their agreement is little test.", "DD-PBE0": {"overlap_of_the_atoms'_spins": 1.0, "shells_with_the_same_sign_of_a": "8 of 8", "same_strongest_shell": true, "mean_change_in_the_largest_principal_value_percent": 0}, "r²SCAN": {"overlap_of_the_atoms'_spins": 0.98, "shells_with_the_same_sign_of_a": "8 of 8", "same_strongest_shell": true, "mean_change_in_the_largest_principal_value_percent": 10}, "PBEsol": {"overlap_of_the_atoms'_spins": 0.96, "shells_with_the_same_sign_of_a": "7 of 8", "same_strongest_shell": true, "mean_change_in_the_largest_principal_value_percent": 16}}, "host_crystal": {"space_group": "P6_3/m", "primitive_cell_Å": ["0.0000 0.0000 -2.9061", "3.8027 -6.5865 0.0000", "-7.6055 0.0000 0.0000"], "supercell_matrix": [[0, 2, 1], [0, 1, -1], [-4, -1, 0]], "nearest_image_Å": 13.2}, "run_times": ["a rough start in PBEsol or PBEsol+U, an HSE06 relaxation, and the couplings in HSE06 and then in the three other methods, in VASP (169 atoms): 3,882 s on 16 vCPUs (AMD EPYC)."]}